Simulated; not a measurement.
{"formula": "Au2InGe", "space_group": "R-3m", "property": "Mössbauer parameters", "of": {"nucleus": "197Au"}, "method": {"name": "r²SCAN", "program": "dft", "known_error": "Those of linear gold(I) were 11 to 38% too small, and those of square-planar gold(III) up to 1.9 mm/s off, most of all where the measured one is near zero."}, "notes": ["Spin–orbit coupling is left out, which can move the gradients at and beside Au and In. In our tests it moved some heavy elements' by next to nothing, and Bi's in Bi₂Se₃ by over half.", "The line was fitted to shifts from −1.47 to +2.45 mm/s, so one outside that range may be further off."], "structure": {"cell": {"a": 4.007, "c": 18.08}, "sites": [["Au", "6c", 0, 0, 0.2414], ["In", "3a", 0, 0, 0], ["Ge", "3b", 0, 0, 0.5]], "relaxed_in": "r²SCAN", "starting_structure": "a calculated one from the Alexandria database"}, "values": {"sites": {"Au": {"isomer_shift_mm_per_s": null, "quadrupole_splitting_mm_per_s": 0.54, "Vzz_1e21_V_per_m2": 5.13, "asymmetry": 0, "Vzz_axis": "along c"}}}, "ground_state": {"method": "r²SCAN", "program": "dft", "energy_above_hull_meV_per_atom": 111, "magnetic_order": "none"}, "notes_on_the_results": {"notes": ["The parameters are for atoms at rest. Velocities are for the γ ray of 77.3 keV. The splitting has the sign of eQVzz, for the ground level's tabulated quadrupole moment Q of +547 mb (Stone, IAEA, INDC(NDS)-0833, 2021).", "At Au the isomer shift comes out as +5.28 mm/s.", "By Löwdin's projections in the DFT code, Au's d orbitals hold 9.60 electrons, and dxy + dx²−y² − (dxz + dyz)/2 − dz² is −0.02, with z along the axis of Vzz. These counts move charge from anions to cations, so they compare only between sites with like neighbours, and to about 0.03 electron. A positive imbalance makes Vzz more positive, but uneven p orbitals, which aren't counted, often outweigh it.", "The isomer shift is against a source in Pt, from the density at the nucleus by a straight line that is fitted to the measured shifts of 12 sites. It misses those by nearly a fifth of their range, so the shift isn't given as a value.", "The remaining notes are on the crystal's structure and ground state.", "Another structure of this formula, one from Alexandria in space group Pmmn, lies 67 meV per atom below the crystal."]}, "run_times": {"this_property": ["r²SCAN single point with electric field gradients (4 atoms, 12,544 k-points): 2.2 min on 4 vCPUs (Intel Xeon).", "r²SCAN single point with electric field gradients on a coarser k-mesh as a check (4 atoms, 5,324 k-points): 63 s on 4 vCPUs (Intel Xeon).", "r²SCAN single point (4 atoms, 2,916 k-points): 19 s on 4 vCPUs (Intel Xeon).", "Together these used 14 vCPU-minutes."]}}